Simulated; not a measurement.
{"formula": "CrIrSbO6", "space_group": "P4_2nm", "property": "band gap", "method": {"name": "HSE06, without phonons or spin–orbit coupling", "program": "The DFT code (and the DFT code for the ground state's spin–orbit coupling)", "known_error": "In our tests on 44 magnetic insulators of 3d metals, HSE06 missed the measured gap, mostly an edge of absorption, by 0.7 eV on average, and was usually too wide."}, "notes": ["The least direct gap is taken within one spin.", "HSE06's band edges were sought on its k-mesh, at points where the ground state's bands lie at or near their edges, and where its own levels pointed to a narrower gap. So a place that symmetry doesn't fix is usually taken from those bands, and is only rough.", "Spin–orbit coupling, which is left out, may change this gap.", "An atomic sphere holds only a third to three quarters of a 4d or 5d ion's spin.", "Coordinates of k are in the reciprocal axes of the conventional cell.", "The remaining notes are on the crystal's structure and ground state.", "The magnetic orders were compared without spin–orbit coupling, which is strong on Ir, and can change which is lowest.", "r²SCAN+U can choose the wrong magnetic order, or give one to a crystal that really has none."], "caution": "Some of these results are doubtful; see the notes after them.", "structure": {"cell": {"a": 4.565, "c": 9.314}, "sites": [["Cr", "2a", 0, 0, 0], ["Ir", "2a", 0, 0, 0.3341], ["Sb", "2a", 0, 0, 0.6671], ["O", "4c", 0.1926, 0.1926, 0.1642], ["O", "4c", 0.1951, 0.1951, 0.5014], ["O", "4c", 0.1948, 0.1948, 0.8353]], "relaxed_in": "r²SCAN+U (U = 1 eV on Cr)", "starting_structure": "a calculated one from the Alexandria database"}, "values": {"band_gap_eV": 1.55, "gap_type": "indirect", "valence_top_at": "Γ", "conduction_bottom_at": "X", "least_direct_gap_eV": 1.7, "least_direct_gap_at": "near k = (0.35, 0, 0)", "band_gap_with_spin_orbit_eV": null, "sizes_of_the_largest_moments_within_atomic_spheres_μB": {"Cr": 2.43, "Ir": 0.48}}, "ground_state": {"method": "r²SCAN+U", "program": "The DFT code, and the DFT code for spin–orbit coupling, in r²SCAN's locally collinear form", "energy_above_hull_meV_per_atom": 35, "band_gap_eV": 0.33, "band_gap_with_spin_orbit_eV": 0.41, "magnetic_order": "ferrimagnetic"}, "notes_on_the_results": {"notes": ["Both edges belong to the majority spin.", "HSE06 can hold up moments and open a false gap in a compound of a 4d or 5d metal that is really a metal, as many ruthenates and molybdates are.", "HSE06 with spin–orbit coupling isn't set up here for magnets. The change that the coupling makes in r²SCAN+U would leave a gap of 1.62 eV, but what it does to this partly filled shell there needn't hold in HSE06.", "The remaining notes are on the crystal's structure and ground state.", "That build's U acts on slightly different orbitals, and its runs started from the ground state's moments, but not from its filling of the orbitals. The two runs' gaps are 0.41 eV with the coupling and 0.34 eV without it. The gap with the coupling is given as it stands, so its difference from the ground state's own gap includes the change of PAW data.", "With spin–orbit coupling, Ir's spin density can point many ways within each atom, and r²SCAN has no unique form for that. The run with it takes the locally collinear form, which follows the spin's direction at each point. The gap and Ir's spin can depend strongly on that choice, and on the code. The projected form, which is the DFT code's default and takes only the spin along one axis, tends to give narrower gaps, and the multicollinear form wider ones. None is known to be the most accurate."]}, "run_times": {"this_property": ["HSE06 single point with band energies (18 atoms, 75 k-points, bands at 9 k-points, spin-polarised): 58 s on 16 vCPUs (AMD EPYC)."]}}